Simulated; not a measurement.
{"formula": "CePuP2", "space_group": "R-3m", "property": "magnetic ground state among collinear orders", "method": {"name": "r²SCAN", "program": "dft", "known_error": "On compounds of Ce, Yb and the actinides in our tests, it told rightly whether a magnet has a net moment or is an antiferromagnet in 29 of 41, and gave moments to 30 of 43 that have no magnetic order."}, "notes": ["The moments are spins alone, and a site's is that within a sphere whose radius is about 0.4 of its atom's shortest bond.", "The values with spin–orbit coupling rest on a further run, with no atom moved and the spins started along c. All the others leave it out. A small change in Ce's spin doesn't show that the coupling matters little.", "The polarisation is averaged over about 0.1 eV.", "r²SCAN leaves the 4f electron of trivalent Ce at the Fermi level, which can make an insulator a metal. A partly filled 4f shell has several states in r²SCAN, and a calculation can end in one that is up to 0.1 eV per atom above the lowest.", "A partly filled 5f shell has several states in r²SCAN, and a calculation can end in one that is up to 0.1 eV per atom above the lowest, with another gap and another ranking of the magnetic orders. In our tests, r²SCAN's volumes for metals with moments on plutonium ran from 6% too small to 10% too large.", "The moments on plutonium are the spins alone, without the orbital moment, which opposes the spin and is usually as large or larger. The real moments on plutonium, and their order, may be quite different, and in many such metals they vanish. With five 5f electrons plutonium's real moment is about 1 μB at most, and with six it is zero, so a larger spin here doesn't mean a larger real moment.", "DFT can miss strong correlation in the 5f bands of plutonium, so the real states at the Fermi level may be quite different.", "r²SCAN can give a metal moments that are too large, or that the real one lacks, and can choose the wrong order.", "The moment on Ce is the spin alone, without the orbital moment, which opposes the spin and is usually larger."], "caution": "Some of these results are doubtful; see the notes after them.", "values": {"magnetic_order": "ferromagnetic", "kind_of_order_is_decided_in_this_method": false, "net_moment_μB_per_formula_unit": 5.85, "magnetisation_T": 0.7, "site_moments_μB": {"Ce": 0.77, "Pu": 4.69, "P": -0.11}, "spin_polarisation_at_fermi_level_percent": 90, "with_spin_orbit": {"sizes_of_spin_moments_μB": {"Ce": 0.77, "Pu": 4.46}, "net_spin_moment_μB_per_formula_unit": 5.61}, "without_it_on_the_same_k_points": {"sizes_of_spin_moments_μB": {"Ce": 0.77, "Pu": 4.69}, "net_spin_moment_μB_per_formula_unit": 5.85}, "list_of_orders": [{"order": "parallel spins", "energy_meV_per_magnetic_atom": 0}, {"order": "spins opposed in 2/3 of the Pu–Pu pairs at 4.10 Å, 2/3 of the Ce–Ce pairs at 7.11 Å and half of the Ce–Pu pairs at 4.10 Å", "energy_meV_per_magnetic_atom": 18.8}, {"order": "spins opposed in 2/3 of the Pu–Pu pairs at 4.10 Å, 2/3 of the Ce–Ce pairs at 7.11 Å and 1/3 of the Ce–Pu pairs at 4.10 Å", "energy_meV_per_magnetic_atom": 23}, {"order": "Ce opposed to Pu (spins opposed in none of the Pu–Pu pairs at 4.10 Å, none of the Ce–Ce pairs at 7.11 Å and all of the Ce–Pu pairs at 4.10 Å) (0.5 μB on Ce)", "energy_meV_per_magnetic_atom": 93}]}, "structure": {"cell": {"a": 4.101, "c": 20.111}, "sites": [["Ce", "3a", 0, 0, 0], ["Pu", "3b", 0, 0, 0.5], ["P", "6c", 0, 0, 0.248]], "relaxed_in": "r²SCAN", "starting_structure": "a calculated one from the Alexandria database"}, "ground_state": {"method": "r²SCAN", "program": "dft", "energy_above_hull_meV_per_atom": 0}, "notes_on_the_results": {"notes": ["By their coarse meshes of k-points, the list's energies can be several meV off.", "The magnetic order is undecided, since the lowest states are too close to rank with confidence. One of them has a net moment of 4.2 μB per formula unit, and the values are for another.", "This is the lowest state found from eight collinear starts. The list's distances and energies, per Ce or Pu atom, are from rougher runs with fewer k-points, on the structure relaxed from parallel spins. With the two compared states relaxed and with the full k-points, the best other state, with Ce opposed to Pu, lies 2.6 meV per Ce or Pu atom higher. The list leaves out further states, from +24 up."]}}